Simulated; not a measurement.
{"material": "amorphous SiO₂/largely crystalline HfO₂ with an oxide layer of 75% Y and 25% Mg", "family": "dipole layers between amorphous silica and largely crystalline hafnia", "design": {"dopant": "Mg", "codopant": "Y", "share": 75}, "added_cations_1e14_per_cm2": {"Mg": 1.81, "Y": 5.44}, "method": "Learned potentials made this structure. NEP89 quenched the two films, and PET-MAD relaxed them, and then, with every mass set to 25 u, melted the middle of the stack at 5000 K, held it at 3200 K for 4.5 ps, cooled it to 1400 K in 9 ps and then to 100 K, and relaxed it. r²SCAN at 500 eV (PAW, Γ point, dipole correction) then relaxed it for up to 12 steps, towards 0.12 eV/Å. Atoms tagged 0 stayed where the potentials put them, and those tagged 2 moved as one body. The undoped stacks' and crystalline oxides' values were calculated beforehand in the DFT code, with the same PAW files. A threshold shift is the vacuum step of a blank, which is the same stack with a layer of HfO₂, less this stack's.", "check_against_measurements": "This method missed its check: for six elements, differences between mean shifts were 0.32 V off, where 0.25 was allowed and predicting no change gives 0.44. That supports a large change's direction, and not its size. The other quantities are unchecked. Measured with Y alone, in other stacks: −0.14 V for 0.1 nm of its oxide, and −0.22 V for 0.7 nm (Zheng et al., IEEE Transactions on Electron Devices, 2022).", "limits": "There is no silicon channel, gate metal or fixed charge, and the layer was put at the interface by hand. The potentials have no explicit long-range electrostatics. PET-MAD's energies favour large dipoles more than r²SCAN's do, so it probably exaggerates differences between layers. The slab's free faces can set its gap. The melt's height is fixed by an assumed volume for each oxide, which the added thickness mostly repeats.", "note": "This is one small glass. Its step scatters from glass to glass by 0.6 to 1.2 V, depending on the layer, so only the mean of many is a prediction. A state's shares are as the DFT code divides it among the atoms, and another division would give other shares.", "zero_of_the_shifts": "The blank only adds HfO₂ to HfO₂, which should shift nothing, yet its vacuum step lies 0.26 ± 0.05 V from that of the stack with no layer, for an unknown cause. So the zero of these shifts is unsure by about that much, and those from the blank were mostly more negative than the measured ones.", "threshold_shift_of_all_cells_V": {"mean": -0.417, "standard_error": 0.074, "cells": 127, "mean_from_the_stack_with_no_layer": -0.151}, "r2SCAN": {"vacuum_step_hafnia_less_silica_eV": -0.677, "slab_gap_eV": 3.872, "highest_filled_state_shares": {"O": 0.94, "Si": 0.0, "Hf": 0.04, "Y": 0.02, "Mg": 0.01}, "lowest_empty_state_shares": {"O": 0.57, "Si": 0.08, "Hf": 0.07, "Y": 0.18, "Mg": 0.1}, "threshold_shift_V": -1.164, "largest_force_left_eV_per_angstrom": 0.107, "dopants": {"Mg": {"effective_coordination_number": 4.15, "oxygen_bond_angstrom": 2.01, "share_of_its_oxygens_on_Si": 0.44, "share_of_its_oxygens_on_Hf": 0.56}, "Y": {"effective_coordination_number": 5.32, "oxygen_bond_angstrom": 2.276, "share_of_its_oxygens_on_Si": 0.24, "share_of_its_oxygens_on_Hf": 0.76}}, "Si_O_Si_bridges": 44, "oxygens_on_one_Si": 8, "O_O_bonds": 0}, "structure_from_the_learned_potentials": {"cell_angstrom": [10.5, 10.5, 29.0], "elements": "O Si O Si O O Si Si O Si O Si O O O O Si O O O O Si Si O O O Si O O O O O Si O O O O Si O O O O Si O O Si Si Si O O O Si O O Si O O O O O O Si Si O O O O O Si Si Si Si O Hf O O Hf O O O Hf Hf O O O Hf O Hf O Hf O O Hf O O O O Hf O O O O O Hf Hf O O Hf Hf O O Hf Hf O Hf O O Hf O O O O O O O O Hf O Hf O Hf O O O O O O Hf O O O Hf Hf Hf O O O O O Y Mg Y Y O Y Y O Y O Mg O O O", "tags": "0011100001111100010101111001100101010111011010111111001101100000000000111122222221121211112122221211111121212222222221211112222111221212111121111111111111111111111", "positions_angstrom": [[10.264, 2.8, 5.394], [2.263, 7.018, 6.939], [10.108, 6.461, 13.029], [7.743, 0.104, 12.146], [3.71, 7.475, 10.998], [3.798, 2.827, 8.183], [10.419, 5.594, 7.434], [8.931, 3.667, 5.903], [3.517, 6.931, 5.936], [5.601, 9.701, 14.114], [5.442, 1.692, 9.957], [4.107, 2.653, 9.779], [7.88, 4.102, 11.333], [4.995, 9.578, 10.567], [2.628, 7.058, 8.519], [5.298, 7.05, 7.759], [6.586, 6.3, 8.352], [6.344, 0.089, 12.963], [7.691, 7.498, 8.417], [8.806, 6.52, 10.518], [1.378, 5.684, 6.755], [0.796, 3.07, 13.044], [4.016, 9.009, 11.683], [9.028, 2.358, 9.773], [8.745, 9.54, 12.865], [4.754, 1.205, 6.242], [3.985, 2.627, 6.579], [7.351, 10.446, 10.549], [1.939, 1.978, 12.614], [5.816, 10.239, 8.213], [1.142, 0.468, 6.024], [4.525, 8.764, 13.206], [9.658, 3.0, 8.464], [2.831, 10.076, 11.842], [2.437, 2.69, 6.031], [1.455, 4.515, 13.349], [10.167, 6.987, 8.211], [7.553, 5.639, 11.048], [4.226, 4.014, 10.584], [2.86, 1.684, 10.217], [7.506, 3.908, 5.117], [1.34, 8.4, 10.437], [5.922, 0.155, 9.791], [3.308, 9.922, 7.334], [10.31, 3.321, 11.791], [5.055, 7.336, 6.172], [0.458, 9.616, 9.87], [9.059, 7.531, 9.261], [6.382, 5.72, 9.852], [8.348, 1.623, 12.242], [9.463, 9.006, 9.746], [1.139, 6.057, 12.803], [1.452, 8.335, 6.43], [1.031, 9.946, 8.431], [2.275, 7.142, 10.161], [0.615, 0.384, 10.871], [5.306, 8.948, 5.948], [1.665, 5.999, 11.156], [6.696, 6.277, 12.245], [5.923, 6.235, 5.307], [10.247, 4.506, 8.616], [1.723, 9.815, 7.009], [6.281, 4.722, 5.878], [6.855, 5.044, 7.367], [4.933, 3.802, 5.95], [8.547, 2.899, 7.286], [9.44, 5.187, 6.213], [0.447, 2.175, 7.879], [0.943, 2.064, 6.31], [4.836, 10.209, 6.907], [2.085, 0.938, 11.389], [8.87, 2.819, 11.312], [4.93, 0.202, 15.162], [2.277, 8.452, 15.122], [0.633, 6.352, 23.82], [0.628, 8.794, 23.882], [9.382, 2.406, 23.459], [2.379, 6.402, 21.861], [4.128, 6.351, 23.818], [2.38, 1.154, 21.877], [2.379, 7.648, 23.45], [5.922, 1.388, 19.796], [0.675, 2.467, 19.93], [9.379, 9.126, 22.068], [7.686, 2.626, 19.997], [5.882, 2.406, 23.459], [6.124, 8.02, 18.33], [5.718, 6.481, 19.683], [0.28, 0.811, 16.502], [2.397, 6.383, 19.742], [5.876, 6.406, 21.861], [8.896, 8.076, 18.726], [0.632, 4.989, 22.343], [2.38, 3.872, 22.062], [7.631, 8.794, 23.883], [0.63, 3.551, 23.878], [2.534, 10.353, 18.034], [9.38, 7.65, 23.452], [6.012, 2.758, 18.244], [0.74, 3.497, 16.432], [7.491, 0.011, 20.315], [0.45, 8.527, 15.869], [4.111, 2.432, 19.855], [4.117, 3.678, 18.203], [4.13, 10.241, 22.359], [0.62, 10.454, 20.149], [9.383, 6.402, 21.864], [0.726, 3.874, 18.415], [7.631, 10.242, 22.362], [5.882, 3.877, 22.064], [7.631, 1.109, 23.836], [2.38, 2.404, 23.46], [0.63, 10.241, 22.36], [9.384, 3.872, 22.06], [7.633, 4.988, 22.341], [0.633, 1.107, 23.836], [4.128, 8.792, 23.88], [9.579, 6.563, 19.67], [4.131, 1.106, 23.835], [4.227, 2.857, 16.367], [0.708, 5.195, 20.234], [5.74, 5.318, 18.006], [0.91, 7.573, 19.214], [5.881, 9.13, 22.072], [7.634, 3.551, 23.874], [5.881, 1.158, 21.877], [5.879, 7.648, 23.45], [3.785, 8.212, 16.511], [7.719, 3.985, 18.398], [4.17, 10.404, 20.168], [4.13, 4.988, 22.343], [2.379, 9.127, 22.069], [7.576, 5.552, 20.048], [9.381, 1.153, 21.878], [8.303, 0.944, 15.413], [7.628, 6.354, 23.814], [9.42, 2.737, 18.184], [2.347, 1.189, 19.722], [3.931, 7.708, 19.53], [4.207, 5.2, 20.207], [4.129, 3.549, 23.876], [9.36, 1.362, 19.779], [4.261, 9.298, 18.302], [9.491, 2.444, 16.112], [0.034, 2.274, 14.232], [7.718, 3.408, 16.435], [1.964, 10.296, 14.607], [6.548, 8.577, 14.791], [2.494, 5.096, 18.199], [5.981, 6.988, 16.332], [4.818, 5.693, 11.209], [2.261, 1.678, 16.034], [8.185, 7.25, 13.716], [2.106, 7.087, 13.644], [6.211, 1.653, 16.248], [10.135, 10.367, 14.608], [9.001, 0.164, 18.276], [0.216, 9.383, 18.03], [7.608, 6.231, 15.4], [7.532, 9.44, 18.654], [2.359, 2.498, 18.127], [9.495, 5.196, 18.252], [5.838, 0.151, 18.067]]}, "structure_after_r2SCAN": {"cell_angstrom": [10.5, 10.5, 29.0], "elements": "O Si O Si O O Si Si O Si O Si O O O O Si O O O O Si Si O O O Si O O O O O Si O O O O Si O O O O Si O O Si Si Si O O O Si O O Si O O O O O O Si Si O O O O O Si Si Si Si O Hf O O Hf O O O Hf Hf O O O Hf O Hf O Hf O O Hf O O O O Hf O O O O O Hf Hf O O Hf Hf O O Hf Hf O Hf O O Hf O O O O O O O O Hf O Hf O Hf O O O O O O Hf O O O Hf Hf Hf O O O O O Y Mg Y Y O Y Y O Y O Mg O O O", "tags": "0011100001111100010101111001100101010111011010111111001101100000000000111122222221121211112122221211111121212222222221211112222111221212111121111111111111111111111", "positions_angstrom": [[10.264, 2.8, 5.394], [2.263, 7.018, 6.939], [10.131, 6.385, 12.924], [7.755, 0.088, 12.084], [3.7, 7.426, 10.964], [3.798, 2.827, 8.183], [10.419, 5.594, 7.434], [8.931, 3.667, 5.903], [3.517, 6.931, 5.936], [5.607, 9.644, 14.027], [5.405, 1.65, 9.987], [4.094, 2.629, 9.773], [7.896, 4.088, 11.317], [5.074, 9.463, 10.52], [2.628, 7.058, 8.519], [5.298, 7.05, 7.759], [6.586, 6.3, 8.352], [6.345, 0.043, 12.883], [7.691, 7.498, 8.417], [8.788, 6.516, 10.508], [1.378, 5.684, 6.755], [0.839, 3.037, 12.933], [4.04, 8.955, 11.613], [8.999, 2.336, 9.741], [8.764, 9.5, 12.735], [4.754, 1.205, 6.242], [3.985, 2.627, 6.579], [7.378, 10.461, 10.486], [2.019, 1.973, 12.54], [5.816, 10.239, 8.213], [1.142, 0.468, 6.024], [4.515, 8.708, 13.145], [9.658, 3.0, 8.464], [2.889, 10.054, 11.725], [2.437, 2.69, 6.031], [1.498, 4.473, 13.258], [10.167, 6.987, 8.211], [7.547, 5.62, 11.037], [4.221, 3.978, 10.594], [2.827, 1.659, 10.132], [7.506, 3.908, 5.117], [1.325, 8.362, 10.436], [5.925, 0.133, 9.786], [3.308, 9.922, 7.334], [10.349, 3.295, 11.685], [5.055, 7.336, 6.172], [0.46, 9.592, 9.868], [9.057, 7.527, 9.259], [6.376, 5.703, 9.843], [8.352, 1.61, 12.201], [9.462, 9.003, 9.732], [1.154, 5.992, 12.692], [1.452, 8.335, 6.43], [1.031, 9.946, 8.431], [2.265, 7.111, 10.137], [0.62, 0.351, 10.881], [5.306, 8.948, 5.948], [1.647, 5.922, 11.049], [6.692, 6.239, 12.244], [5.923, 6.235, 5.307], [10.247, 4.506, 8.616], [1.723, 9.815, 7.009], [6.281, 4.722, 5.878], [6.855, 5.044, 7.367], [4.933, 3.802, 5.95], [8.547, 2.899, 7.286], [9.44, 5.187, 6.213], [0.447, 2.175, 7.879], [0.943, 2.064, 6.31], [4.836, 10.209, 6.907], [2.111, 0.908, 11.333], [8.88, 2.804, 11.278], [4.906, 0.14, 15.052], [2.328, 8.412, 14.911], [0.662, 6.224, 23.562], [0.657, 8.665, 23.624], [9.412, 2.277, 23.201], [2.408, 6.273, 21.604], [4.158, 6.222, 23.561], [2.409, 1.025, 21.62], [2.408, 7.519, 23.193], [5.964, 1.284, 19.556], [0.71, 2.35, 19.698], [9.408, 8.998, 21.811], [7.718, 2.516, 19.777], [5.911, 2.277, 23.201], [6.144, 7.928, 18.093], [5.729, 6.384, 19.44], [0.335, 0.736, 16.303], [2.421, 6.288, 19.494], [5.906, 6.277, 21.603], [8.926, 7.991, 18.495], [0.661, 4.86, 22.086], [2.409, 3.743, 21.804], [7.66, 8.666, 23.626], [0.66, 3.422, 23.62], [2.574, 10.259, 17.787], [9.409, 7.521, 23.194], [6.042, 2.688, 18.035], [0.77, 3.41, 16.208], [7.528, -0.112, 20.055], [0.486, 8.464, 15.608], [4.141, 2.308, 19.628], [4.143, 3.596, 18.007], [4.159, 10.112, 22.102], [0.642, 10.333, 19.884], [9.412, 6.273, 21.607], [0.764, 3.776, 18.192], [7.66, 10.113, 22.104], [5.911, 3.748, 21.806], [7.66, 0.98, 23.579], [2.41, 2.275, 23.202], [0.659, 10.112, 22.102], [9.413, 3.743, 21.802], [7.663, 4.86, 22.083], [0.663, 0.978, 23.578], [4.157, 8.664, 23.622], [9.614, 6.471, 19.413], [4.16, 0.978, 23.577], [4.26, 2.806, 16.149], [0.741, 5.085, 19.978], [5.73, 5.237, 17.765], [0.936, 7.46, 18.939], [5.91, 9.002, 21.814], [7.663, 3.422, 23.616], [5.91, 1.029, 21.62], [5.908, 7.52, 23.193], [3.804, 8.12, 16.3], [7.761, 3.9, 18.193], [4.205, 10.279, 19.918], [4.159, 4.859, 22.085], [2.408, 8.998, 21.811], [7.599, 5.442, 19.782], [9.41, 1.024, 21.621], [8.337, 0.865, 15.188], [7.658, 6.225, 23.557], [9.447, 2.658, 17.984], [2.375, 1.079, 19.472], [3.958, 7.599, 19.284], [4.231, 5.081, 19.948], [4.159, 3.42, 23.618], [9.391, 1.246, 19.535], [4.303, 9.213, 18.076], [9.517, 2.344, 15.929], [0.045, 2.197, 14.055], [7.752, 3.337, 16.224], [2.006, 10.247, 14.389], [6.567, 8.528, 14.68], [2.524, 5.003, 17.958], [5.947, 6.869, 16.128], [4.823, 5.653, 11.229], [2.317, 1.596, 15.821], [8.261, 7.225, 13.675], [2.156, 7.035, 13.458], [6.233, 1.624, 16.041], [10.198, 10.317, 14.409], [9.022, 0.085, 18.003], [0.249, 9.293, 17.785], [7.664, 6.186, 15.311], [7.561, 9.349, 18.372], [2.396, 2.412, 17.904], [9.533, 5.109, 18.002], [5.87, 0.07, 17.825]]}, "run_times": ["melt and quench of 2 cells with the learned potential PET-MAD, 64 runs (163 atoms): 2,088 to 6,359 s each on 4 vCPUs (AMD EPYC, Intel Xeon).", "r²SCAN relaxation, 127 runs (163 atoms): 118 to 863 s each on 16 vCPUs (AMD EPYC, Intel Xeon).", "HSE06 single point, 4 runs (163 atoms): 732 to 803 s each on 16 vCPUs (AMD EPYC, Intel Xeon)."]}